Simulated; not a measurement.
{"formula": "C12H17BO4S", "space_group": "P-1", "property": "spin–orbit splittings at the band edges", "method": {"name": "r²SCAN with spin–orbit coupling", "program": "dft", "known_error": "In our tests on 11 semiconductors with no atom heavier than tellurium, r²SCAN's split-off energies were typically 5% under the measured ones (in Carrier and Wei, arXiv:cond-mat/0403409), while its gaps are usually too narrow, and its spin splittings have had only one test against measurement (Sakano et al., arXiv:1205.3005)."}, "notes": ["The bands, and so the gap, were made self-consistent with spin–orbit coupling, with no atom moved.", "The crystal has an inversion, which with time reversal keeps every level twofold, so no band's spins are split.", "Coordinates of k are in the reciprocal axes of the conventional cell.", "The remaining notes are on the crystal's structure and ground state.", "In a crystal of molecules, the gap in r²SCAN+rVV10 was typically 35 to 45% narrower than by G₀W₀ in our tests."], "values": {"r²SCAN_gap_without_the_coupling_eV": 3.62, "r²SCAN_gap_with_the_coupling_eV": 3.62, "valence_top_at": "near k = (0.35, 0, −0.21)", "conduction_bottom_at": "zone-boundary point k = (0.5, 0, 0.5)", "valence_spin_splitting_meV": 0, "valence_spin_splitting_coefficient_α_eV_Å": 0, "conduction_spin_splitting_meV": 0, "conduction_spin_splitting_coefficient_α_eV_Å": 0}, "structure": {"cell": {"a": 7.692, "b": 9.117, "c": 9.901, "alpha": 85.2, "beta": 67.54, "gamma": 80.24}, "sites": [["C", "2i", 0.0088, 0.4251, 0.3157], ["C", "2i", 0.0227, 0.2042, 0.2076], ["C", "2i", 0.0529, 0.6418, 0.773], ["C", "2i", 0.1445, 0.1548, 0.2797], ["C", "2i", 0.1693, 0.6529, 0.9554], ["C", "2i", 0.1785, 0.815, 0.9138], ["C", "2i", 0.2887, 0.1731, 0.7122], ["C", "2i", 0.38, 0.6184, 0.2669], ["C", "2i", 0.4034, 0.7893, 0.4885], ["C", "2i", 0.4254, 0.2242, 0.9344], ["C", "2i", 0.433, 0.7724, 0.2223], ["C", "2i", 0.4977, 0.842, 0.3313], ["H", "2i", 0.0269, 0.4601, 0.6518], ["H", "2i", 0.04, 0.6391, 0.0506], ["H", "2i", 0.1725, 0.8764, 1.0057], ["H", "2i", 0.22, 0.1211, 0.8184], ["H", "2i", 0.2289, 0.2909, 0.7169], ["H", "2i", 0.2492, 0.8026, 0.5206], ["H", "2i", 0.2616, 0.6195, 0.3721], ["H", "2i", 0.2561, 0.1215, 0.6309], ["H", "2i", 0.2933, 0.6022, 0.9794], ["H", "2i", 0.3086, 0.8286, 0.8192], ["H", "2i", 0.297, 0.3039, 0.9487], ["H", "2i", 0.3376, 0.5765, 0.1859], ["H", "2i", 0.3842, 0.1138, 0.9664], ["H", "2i", 0.4366, 0.8559, 0.5595], ["H", "2i", 0.4557, 0.6725, 0.5039], ["H", "2i", 0.5015, 0.5415, 0.2743], ["H", "2i", 0.4886, 0.2532, 1.0084], ["B", "2i", 0.2741, 0.007, 0.2774], ["O", "2i", 0.0161, 0.8819, 0.8792], ["O", "2i", 0.1733, 0.5701, 0.8363], ["O", "2i", 0.2621, 0.875, 0.2275], ["O", "2i", 0.4215, 0.9992, 0.325], ["S", "2i", 0.1609, 0.3011, 0.3725]], "relaxed_in": "r²SCAN+rVV10", "starting_structure": "a measured one from the Crystallography Open Database"}, "ground_state": {"method": "r²SCAN+rVV10", "program": "dft", "energy_above_hull_meV_per_atom": 194, "magnetic_order": "none"}, "notes_on_the_results": {"notes": ["Without the coupling, neither edge is a threefold level that lies clear of the other bands, so no split-off energy is given."]}, "run_times": {"this_property": ["r²SCAN single point, 2 runs (70 atoms): 8 s (18 k-points) and 29 s (75 k-points) on 16 vCPUs (Intel Xeon).", "r²SCAN single point with band energies, 3 runs (70 atoms, 18 k-points): from 14 s (bands at 52 k-points) to 36 s (bands at 78 k-points) on 16 vCPUs, summing to 69 s.", "r²SCAN+SOC single point with band energies (70 atoms, 18 k-points, with a search for the band edges over many further k-points): 48 s on 16 vCPUs (Intel Xeon).", "Together these used 41 vCPU-minutes."]}}